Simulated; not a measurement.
{"formula": "CaZn2(BO3)2", "space_group": "P-3", "property": "effective masses", "method": {"name": "r²SCAN+rVV10 without spin–orbit coupling or phonons, as the bare bands' conductivity masses, averaged over each edge's carriers at 300 K", "program": "The DFT code and BoltzTraP2 26.3.1", "known_error": "We have no test on bands as narrow as its holes', whose masses depend strongly on the functional, and whose real carriers often hop as small polarons, while in our tests the electrons' masses of 12 semiconductors were 8% off HSE06's."}, "notes": ["A carrier's mass is the harmonic mean over directions.", "The distance to the next band is the least at one k-point, among the states within 0.1 eV of the edge.", "Coordinates of k are in the reciprocal axes of the conventional cell.", "The remaining notes are on the crystal's structure and ground state.", "The gap in r²SCAN+rVV10 is typically 20 to 30% too narrow, by our tests."], "values": {"electron_mass_mₑ": 0.61, "electron_masses_by_direction_mₑ": {"in the ab plane": 0.57, "along c": 0.71}, "electron_density_of_states_mass_mₑ": 0.61, "effective_density_of_conduction_states_at_300_K_per_cm3": 1.2e+19, "conduction_bottom_at": "Γ", "distance_to_the_next_conduction_band_eV": 1.5, "hole_mass_mₑ": 3.7, "hole_masses_by_direction_mₑ": {"in the ab plane": 2.5, "along c": 46}, "hole_density_of_states_mass_mₑ": 14, "effective_density_of_valence_states_at_300_K_per_cm3": 1.3e+21, "valence_top_at": "near k = (0.62, −0.25, 0.43)", "distance_to_the_next_valence_band_eV": 0.01}, "structure": {"cell": {"a": 5.063, "c": 5.796}, "sites": [["Ca", "1a", 0, 0, 0], ["Zn", "2d", "1/3", "2/3", 0.2952], ["B", "2d", "1/3", "2/3", 0.757], ["O", "6g", 0.0623, 0.3948, 0.7563]], "relaxed_in": "r²SCAN+rVV10", "starting_structure": "a calculated one from the Alexandria database"}, "ground_state": {"method": "r²SCAN+rVV10", "program": "dft", "energy_above_hull_meV_per_atom": 122, "magnetic_order": "none"}, "run_times": {"this_property": ["r²SCAN+rVV10 single point with band energies, 2 runs (11 atoms, 81 k-points): 6 s (bands at 1 k-point) and 12 s (bands at 78 k-points) on 4 vCPUs (AMD EPYC).", "r²SCAN+rVV10 single point with band energies, 4 runs (11 atoms, 81 k-points): from 7 s (bands at 262 k-points) to 11 s (bands at 295 k-points) on 16 vCPUs (AMD EPYC), summing to 34 s.", "BoltzTraP2, band interpolation and Boltzmann transport (11 atoms, 3 bands, 595 irreducible k-points): 10 s on 4 vCPUs (AMD EPYC).", "Together these used 11 vCPU-minutes."]}}